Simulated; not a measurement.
{"formula": "Pr2O2Te", "space_group": "I4/mmm", "property": "surface energy and band edges", "of": {"face": "(1 0 1)", "termination": "half a plane of Te, with O at 0.98 Å beneath it as cut"}, "method": {"name": "r²SCAN on a slab", "program": "our DFT code"}, "notes": ["The cut leaves half of one plane on each side, and a face that ends in a whole plane can have very different values.", "The cut breaks 14.3 Pr–Te (3.57 Å) and 7.1 Pr–O (2.37 Å) bonds per nm², for the two new faces together.", "The slab is bare and stoichiometric. A learned potential (PET-OMat) chose its cut and starting positions, from which r²SCAN relaxed it.", "The values leave out spin–orbit coupling.", "The remaining notes are on the crystal's structure and ground state.", "Pr is calculated as trivalent, with its 4f electrons held in the core, so their moment and levels are left out. Its PAW file is pslibrary's, regenerated with an added f projector that was set by agreement with VASP.", "Pr's filled 4f level can really lie above the anions' bands, and narrow the gap greatly.", "The gap in r²SCAN is usually too narrow, unless a real 4f level lies inside it.", "With spin–orbit coupling a gap in r²SCAN is usually too narrow, so it needn't be nearer the real one than the gap without.", "The ground state's values with spin–orbit coupling are our DFT code's without it, plus the changes that VASP finds in r²SCAN, since our DFT code can't add it with our PAW files that hold 4f electrons in the core."], "caution": "Some of these results are doubtful; see the notes after them.", "values": {"surface_energy_J_per_m2": null, "ionisation_energy_eV": null, "electron_affinity_eV": null}, "structure": {"cell": {"a": 4.097, "c": 13.063}, "sites": [["Pr", "4e", 0, 0, 0.3406], ["O", "4d", 0, 0.5, 0.25], ["Te", "2a", 0, 0, 0]], "relaxed_in": "r²SCAN", "starting_structure": "a measured one from the Crystallography Open Database", "slab": {"atoms": 40, "thickness_A": 15.6, "surface_cell": {"a": 7.15, "b": 8.19, "gamma": 73.3}}}, "ground_state": {"method": "r²SCAN", "program": "our DFT code", "energy_above_hull_meV_per_atom": 0, "magnetic_order_without_4f_moments": "none"}, "notes_on_the_results": {"notes": ["More than 3.5 Å below the face, neighbouring atoms move 0.6 Å against each other as the slab relaxes, so it may no longer be a piece of this crystal. So its figures are unreliable, and none is given as a value.", "The remaining notes are on the crystal's structure and ground state.", "The ground state's band edges weren't searched for again with spin–orbit coupling, so its gap with that may be too wide."], "on_the_method": {"known_error": "None applies, since it gives no value."}}, "run_times": {"this_property": ["The learned potential PET-OMat, first guess at the structure, which DFT may not use (5 atoms): 7 s on 4 vCPUs (AMD EPYC).", "The learned potential PET-OMat, screening and relaxations of candidate slabs, 3 runs (at most 128 atoms): from 29 s (1 face) to 2.0 min (12 faces) on 16 vCPUs (AMD EPYC), summing to 3.2 min.", "Our DFT code, r²SCAN relaxation in a fixed cell, 2 runs (cell with vacuum, 5 steps): 33 s (25 atoms, 8 k-points) and 47 s (20 atoms, 9 k-points) on 4 vCPUs.", "Our DFT code, r²SCAN single point, 4 runs: from 4 s (5 atoms, 135 k-points) to 30 s (25 atoms, 15 k-points, cell with vacuum) on 4 vCPUs, summing to 64 s.", "Our DFT code, r²SCAN relaxation in a fixed cell (30 atoms, 9 k-points, cell with vacuum, 6 steps): 47 s on 4 vCPUs (Intel Xeon 6975P-C).", "Our DFT code, r²SCAN relaxation in a fixed cell, 4 runs (cell with vacuum): from 10 s (20 atoms, 16 k-points, 5 steps) to 63 s (30 atoms, 16 k-points, 6 steps) on 16 vCPUs, summing to 2.8 min.", "Our DFT code, r²SCAN single point, 4 runs (cell with vacuum): from 19 s (30 atoms, 15 k-points) to 44 s (35 atoms, 15 k-points) on 16 vCPUs (Intel Xeon), summing to 2.1 min.", "Our DFT code, r²SCAN single point, 6 runs: from 10 s (5 atoms, 105 k-points) to 40 s (20 atoms, 15 k-points, cell with vacuum) on 4 vCPUs (Intel Xeon), summing to 2.5 min.", "Our DFT code, r²SCAN single point with band energies, 3 runs (cell with vacuum): from 48 s (30 atoms, 15 k-points, bands at 32 k-points) to 62 s (35 atoms, 15 k-points, bands at 24 k-points) on 16 vCPUs (Intel Xeon), summing to 2.7 min.", "Our DFT code, r²SCAN single point with band energies, 2 runs (5 atoms, bands at 1 k-point): 5 s (75 k-points) and 8 s (147 k-points) on 4 vCPUs.", "Our DFT code, HSE06 single point with band energies (5 atoms, 147 k-points, bands at 4 k-points): 53 s on 16 vCPUs (Intel Xeon).", "Our DFT code, HSE06 single point, 3 runs (9 k-points, cell with vacuum): from 3.0 min (20 atoms) to 6.8 min (25 atoms) on 16 vCPUs (Intel Xeon), summing to 13 min.", "Together these used 7.0 vCPU-hours.", "These runs were for 4 cuts of its faces together."]}}